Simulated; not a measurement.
{"formula": "InCr2S4", "space_group": "Fd-3m", "property": "optical response and colour of a metal", "method": {"name": "r²SCAN", "program": "dft", "known_error": "In our tests on 21 metals, its reflectance near 633 nm missed the measured one by 4 percentage points in the median, but by 19 to 28 in copper, TiN and AuAl₂, and in an earlier test by 38 in VN."}, "notes": ["The spectrum is that of independent particles, without local fields or spin–orbit coupling. The free electrons' damping isn't calculated, but taken as 0.1 eV. The transitions between bands are smeared by 0.1 eV, and their lifetimes, which would smooth peaks and dips, are left out.", "A reflectance is a flat surface's at normal incidence, and the colour is that of its mirror reflection in daylight. They and ε are means over polarisations. The film is free-standing and has that mean ε, and the sunlight is AM1.5G. The sphere is far smaller than the wavelength, and a value for a range is a mean over photon energy. The dip is the lowest clear local minimum from 390 to 750 nm, and its place is only rough.", "These are the figures of the magnetic order that is given, and can change much with that order. The plasma energy and colour can be far off if the moments are false.", "The lowest plasmon is taken as the first energy at which ε₁ rises through zero with an ε₂ under 2, or under 5 if that zero is sharp. The strongest peak of energy loss can lie far higher.", "The remaining notes are on the crystal's structure and ground state.", "Without a U, r²SCAN can turn an insulating sulfide or selenide with moments into a metal, as r²SCAN did GaV₄S₈ in our tests, though most such metals had no gap in HSE06 either.", "r²SCAN can give a metal moments that are too large, or that the real one lacks, and can choose the wrong order."], "structure": {"origin_choice": 2, "cell": {"a": 10.384}, "sites": [["In", "8a", 0.125, 0.125, 0.125], ["Cr", "16d", 0.5, 0.5, 0.5], ["S", "32e", 0.2642, 0.2642, 0.2642]], "relaxed_in": "r²SCAN", "starting_structure": "a calculated one from the Alexandria database"}, "values": {"unscreened_plasma_energy_of_free_electrons_eV": 2.26, "lowest_plasmon_eV": 1.25, "interband_onset_eV": null, "width_of_clear_window_above_plasmon_eV": 0.0, "reflectance_percent": {"450 nm": 28, "550 nm": 24, "633 nm": 21, "650 nm": 21}, "permittivity_at_633_nm": {"ε1": 6.7, "ε2": 2.4}, "dip_in_reflectance": {"wavelength_nm": 420, "reflectance_percent": 23}, "interband_ε2": {"0.5 eV": 24, "0.75 eV": 17, "1 eV": 4.1, "1.25 eV": 1.1, "1.5 eV": 0.64, "2 eV": 2.4, "3 eV": 3.6, "5 eV": 7.4}, "colour_CIELAB": {"L*": 56, "a*": -3, "b*": -5, "C*": 6}, "sunlight_absorbed_by_an_opaque_piece_percent": 70, "daylight_through_a_10_nm_film_percent": 67, "absorption_of_a_small_sphere_in_water_um2_per_um3": {"400 to 700 nm": 7.5, "700 to 1350 nm": 12}, "mean_interband_ε2_from_800_to_2500_nm": 7.9}, "ground_state": {"method": "r²SCAN", "program": "dft", "energy_above_hull_meV_per_atom": 22, "magnetic_order": "ferromagnetic"}, "notes_on_the_results": {"notes": ["With the transitions between bands, the lowest plasmon lies at 1.25 eV, where the mean ε₁ rises through zero and ε₂, with the free electrons' part, is 1.3.", "Up to 8 eV, the mean ε₂ of the transitions between bands has local peaks of 5.8 at 2.7 eV and 10 at 4.0 eV. It is already over 1 at 0.3 eV, the lowest energy that is looked at, so no onset is given. But it falls under 1 higher up. Counting only energies below 5 eV, it stays there longest from 1.27 eV, and that stretch ends at 1.65 eV. It is over 1 at the plasmon, so no clear window, in which it would stay under 1, opens there.", "Between 0.5 and 5 eV, a small sphere of it in water absorbs with its most prominent peak at 1.12 eV, where its cross-section for each volume is 43 μm² per μm³ and ε is −2.7 + 2.5i. The sphere's plasmon needs ε₁ near −3.5 and a small ε₂."]}, "run_times": {"this_property": ["r²SCAN single point with independent-particle optics (14 atoms, 7×7×7 k-mesh, 175 bands, k·p interpolation between the k-points, spin-polarised): 95 s on 4 vCPUs (AMD EPYC)."]}}